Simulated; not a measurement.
{"formula": "Ba6RhSb2", "space_group": "P-62m", "property": "electric field gradients and quadrupole couplings", "method": {"name": "r²SCAN+rVV10", "program": "dft", "known_error": "These runs use the DFT code's usual PAW data, as the ground state did."}, "notes": ["The gradients are for atoms at rest. Vzz is the tensor's principal value of largest size. A coupling is the size of eQVzz/h, for the isotope's tabulated quadrupole moment Q (Stone, IAEA, INDC(NDS)-0833, 2021). A site's number counts its element's sites in the structure's order.", "Spin–orbit coupling is left out, which can move the gradients at and beside Sb. In our tests it moved some heavy elements' by next to nothing, and Bi's in Bi₂Se₃ by over half.", "The gradients are those of the magnetic state, whose order, uneven filling of the orbitals or slight distortion can give a site a gradient or an asymmetry that the structure's symmetry forbids. Where it makes a site's atoms differ, the largest is given. An NQR line leaves out the hyperfine field of that order, which would split it."], "caution": "Some of these results are doubtful; see the notes after them.", "values": {"sites": {"Ba1": {"Vzz_1e21_V_per_m2": 10.1, "asymmetry": 0.48, "isotope": "137Ba", "quadrupole_coupling_size_MHz": 57.5, "highest_NQR_line_MHz": 29.8}, "Ba2": {"Vzz_1e21_V_per_m2": -2.85, "asymmetry": 0.02, "isotope": "137Ba", "quadrupole_coupling_size_MHz": 16.3, "highest_NQR_line_MHz": 8.13}, "Rh": {"Vzz_1e21_V_per_m2": 8.93, "asymmetry": 0.0}, "Sb": {"Vzz_1e21_V_per_m2": -2.39, "asymmetry": 0.0, "Vzz_axis": "along c", "isotope": "121Sb", "quadrupole_coupling_size_MHz": 31.3, "highest_NQR_line_MHz": 9.4}}}, "structure": {"cell": {"a": 9.025, "c": 4.896}, "sites": [["Ba", "3f", 0.4176, 0, 0], ["Ba", "3g", 0.7647, 0, 0.5], ["Rh", "1a", 0, 0, 0], ["Sb", "2d", "1/3", "2/3", 0.5]], "relaxed_in": "r²SCAN+rVV10", "starting_structure": "a calculated one from the Alexandria database"}, "ground_state": {"method": "r²SCAN+rVV10", "program": "dft", "energy_above_hull_meV_per_atom": 77, "magnetic_order": "antiferromagnetic"}, "notes_on_the_results": {"notes": ["At Ba1, Ba2 and Rh, a coarser mesh of k-points may change the gradient by up to a quarter, or by 0.04 × 10²¹ V/m² where it is small.", "The remaining notes are on the crystal's structure and ground state.", "Only some starts reach its moments, and DFT often gives such a metal moments that the real one lacks, so this one's may not be real."]}, "run_times": {"this_property": ["r²SCAN+rVV10 single point with electric field gradients (18 atoms, 7×7×7 k-mesh, spin-polarised): 2.0 min on 16 vCPUs (Intel Xeon).", "r²SCAN+rVV10 single point with electric field gradients on a coarser k-mesh as a check (18 atoms, 180 k-points, spin-polarised): 5.8 min on 4 vCPUs (Intel Xeon).", "Together these used 55 vCPU-minutes."]}}